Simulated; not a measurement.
{"formula": "MgIn2SnAs4", "space_group": "I-42m", "property": "band gap", "method": {"name": "HSE06, without phonons or spin–orbit coupling, but for the values that name the coupling", "program": "dft"}, "notes": ["The change that spin–orbit coupling makes to the gap is from HSE06 made self-consistent with it.", "In our tests on 16 gaps under 4 eV, HSE06 with the coupling was 0.2 eV narrower than measured on average, and it can be 1 eV narrower in an ionic crystal."], "structure": {"cell": {"a": 6.076, "c": 12.018}, "sites": [["Mg", "2a", 0, 0, 0], ["In", "4d", 0, 0.5, 0.25], ["Sn", "2b", 0, 0, 0.5], ["As", "8i", 0.2493, 0.2493, 0.1229]], "relaxed_in": "r²SCAN+rVV10", "starting_structure": "a calculated one, made by putting other elements into a structure from the Materials Project or the Crystallography Open Database and relaxing it with the learned potential PET-OMat"}, "values": {"band_gap_eV": 0.92, "gap_type": "direct", "valence_top_at": "Γ", "conduction_bottom_at": "Γ", "least_direct_gap_eV": 0.92, "band_gap_with_spin_orbit_eV": 0.81, "least_direct_gap_with_spin_orbit_eV": 0.81}, "ground_state": {"method": "r²SCAN+rVV10", "program": "dft", "energy_above_hull_meV_per_atom": 0, "band_gap_eV": 0.63, "band_gap_with_spin_orbit_eV": 0.54, "magnetic_order": "none"}, "notes_on_the_results": {"on_the_method": {"known_error": "In our tests on 27 semiconductors to which it gave under 1 eV, HSE06 missed the measured gap by 0.2 eV on average."}}, "run_times": {"this_property": ["HSE06 single point, 2 runs (8 atoms): 8 s (16 k-points) and 20 s (75 k-points) on 16 vCPUs (AMD EPYC).", "HSE06+SOC single point (8 atoms, 16 k-points): 41 s on 16 vCPUs (AMD EPYC).", "Together these used 18 vCPU-minutes."]}}